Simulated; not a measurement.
{"formula": "PtP2", "space_group": "Pa-3", "property": "point defect", "of": {"defect": "S on P's site"}, "method": {"name": "r²SCAN supercell at one k-point, searched from several starting structures in PBEsol, corrected for its size, and set against HSE06's band edges", "program": "VASP 6.6.1, with our DFT code for the band edges and the permittivity, and pydefect 0.10.1 for the correction", "known_error": "Twenty donors' levels were 0.15 eV from measured ones on average, but the seven deeper than 0.1 eV were 0.4 off and the worst 1.4; formation energies were 0.5 eV off for Schottky and Frenkel pairs, nearly all in halides, and a like calculation of neutral oxygen vacancies was 0.8 eV off."}, "notes": ["Charges from +1 to −1 were calculated, in a supercell of 48 atoms whose images lie 9.9 Å apart. There, at one mean-value k-point, away from Γ, VASP relaxed ten defect structures with PBEsol, and then, with r²SCAN, the best at each charge that the defect held. A relaxation stops, often at its first step in the second functional, once it is predicted to gain under 4 meV more in the first or 8 meV in the second, and that gain is counted. One that runs out of steps may have up to 50 meV left. The size correction (after Kumagai and Oba) uses a static permittivity of 19.9.", "Only the nearest neighbours are listed, so longer bonds may be left out.", "The remaining notes are on the crystal's structure and ground state.", "The gap in r²SCAN is typically 20 to 30% too narrow, by our tests."], "caution": "Some of these results are doubtful; see the notes after them.", "structure": {"cell": {"a": 5.725}, "sites": [["Pt", "4a", 0, 0, 0], ["P", "8c", 0.39, 0.39, 0.39]], "relaxed_in": "r²SCAN", "starting_structure": "a measured one from the Crystallography Open Database"}, "values": {"host_band_gap_eV": 1.68, "stable_charges": [1, 0], "further_charges_may_be_stable": true, "transition_levels": [{"charges": "+1/0", "above_valence_band_eV": 1.51, "below_conduction_band_eV": 0.17}], "formation_energy_with_fermi_level_at_valence_band_top_eV": {"+1": -0.54, "0": 0.97}, "formation_energy_with_fermi_level_in_mid_gap_eV": 0.3, "growth_for_these_energies": {"favours_the_defect": "most", "chemical_potentials_from_elements_at_0_K_eV": {"S": -0.32, "P": -0.8}, "in_equilibrium_with": ["solid PtPS (structure by analogy)"]}, "unpaired_electrons": {"+1": 0, "0": 1}}, "ground_state": {"method": "r²SCAN", "program": "our DFT code", "energy_above_hull_meV_per_atom": 0, "magnetic_order": "none"}, "notes_on_the_results": {"notes": ["Aligned by the mean electrostatic potential, HSE06's valence-band top lies 0.25 eV below r²SCAN's, and its conduction-band bottom 0.11 eV above r²SCAN's, whose gap is 1.32 eV with the supercell's settings. These values leave out spin–orbit coupling, which hardly changes the ground state's gap. Unless it is said below, a deep level stays put while those edges move, so its depth changes by that edge's shift.", "At a charge of 0 the electron has a wide orbital made of the band's own states, so that electron's energy is counted from the conduction-band bottom, and moves with it from r²SCAN to HSE06.", "At a charge of +1, it has 1 P at 2.18 Å and 3 Pt at 2.43 Å, where P had 1 P at 2.18 Å and 3 Pt at 2.40 Å. At a charge of 0, with one unpaired electron and 43% of the atoms' spin on three Pt and one S, it has 1 P at 2.19 Å and 3 Pt at 2.43 to 2.46 Å, where P had 1 P at 2.18 Å and 3 Pt at 2.40 Å.", "The following capture's numbers are only for information, and aren't settled, since a carrier has a wide orbital, which so small a cell confines. At a charge of 0 the defect can capture a hole from the valence-band top, which frees 1.51 eV. The atoms then move, by 0.8 amu^½ Å in mass-weighted distance, and give 0.05 eV to phonons, so the emission peaks at 1.46 eV. They relax too little within the cell for the phonons' energy to be told from noise, but by a classical estimate the band is 0.12 eV wide at half its height at 300 K. As it came, that energy is 35 meV, for a Huang–Rhys factor of 1.4, which is only for information. The two states' parabolas cross 11.2 eV up, which is the classical barrier to capture without light. Any error in HSE06's gap passes into these energies.", "This method has missed carriers that trap themselves on low-spin Co in its oxides, so it may miss one on Pt here, and a level near a band edge may in truth be deeper. At a charge of −1 the extra electrons spread widely from each of the search's usual starting structures that settled in PBEsol, whose conduction band lies too low. A DX centre isn't ruled out.", "With the Fermi level at the valence-band top, the formation energy is 2.73 eV at a charge of −1. By these runs that charge is never stable, and in a larger cell the defect may not keep it.", "With the Fermi level less than 0.54 eV above the valence-band top its energy is below zero, so it would form until it had pushed the Fermi level back.", "The remaining notes are on the crystal's structure and ground state.", "Learned potentials relaxed some other structures of this formula and put them higher, and DFT didn't calculate them, so one may still be lower."]}, "run_times": {"this_property": ["Our DFT code, r²SCAN single point (12 atoms, 54 k-points): 6 s on 4 vCPUs (AMD EPYC).", "Our DFT code, HSE06 single point with band energies (12 atoms, 5×5×5 k-mesh, bands at 4 k-points): 63 s on 16 vCPUs (AMD EPYC).", "Our DFT code, r²SCAN single point with band energies (12 atoms, 5×5×5 k-mesh, bands at 4 k-points): 5 s on 4 vCPUs (AMD EPYC).", "Our DFT code, r²SCAN DFPT Γ-point phonons, permittivity and Born charges with their ground state (12 atoms, 5×5×5 k-mesh, 8×8×8 k-mesh for the density and further k-points of its own for the field's response): 48 s on 16 vCPUs (AMD EPYC).", "pydefect, finite-size charge corrections, 12 runs: 2 to 3 s each on 4 vCPUs (Intel Xeon), summing to 25 s.", "Its runs, timed or not, include those on the perfect crystal, and any on an element, but not those behind its hull of competing phases."]}}